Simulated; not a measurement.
{"series": "Al(C2H5)3I* → Al(C2H5)2I* + C2H5*, on the clean faces of conductors", "what_changes": "the face", "about": "These values are gathered from the members' own records, and the series may have further members that aren't given here. A pair of members is compared in the methods that have both. The methods disagree on it if two put it in opposite orders, each by more than any stated margin, and it's otherwise too close to tell if one is within that margin. Signs are counted likewise. A percentage is null where the mean size is within the margin. Agreement between methods doesn't show that they're right.", "quantities": [{"quantity": "the reaction's energy, in eV"}, {"quantity": "the barrier, as the rise from the reactants to the highest of them, the top and the products, in eV", "methods_and_checks": ["Plane-wave PAW DFT. rev-vdW-DF2 made the structures and vibrations, from starts that learned potentials proposed, and r²SCAN+rVV10, optB88-vdW and RPBE are single points on those structures. optB88-vdW is close kin to rev-vdW-DF2, so their agreement shows little, and RPBE has no dispersion, so it binds large fragments too weakly. A star marks what is adsorbed. Each fragment is alone in its cell on a clean face, where a film that grows is crowded and rough. Energies are electronic, with no zero-point energy unless they say so. Against 15 barriers of small molecules on Ru, Rh, Ir and NiAl, derived from measurements (three are those of functionals that match molecular beams, one of them RPBE), the mean absolute error was 0.41 eV (46% of the mean size) in rev-vdW-DF2, 0.50 (55%) in r²SCAN+rVV10, 0.35 (39%) in optB88-vdW and 0.16 (18%) in RPBE. On average rev-vdW-DF2 put the 7 from the gas 0.56 eV (77%) too low, the 5 splittings on the surface 0.29 eV (31%) too low and the 3 recombinations 0.28 eV (22%) too high. In rev-vdW-DF2, 29 differences between them of over 0.2 eV (0.87 on average) were 58% off, and 86% had the right sign. So rev-vdW-DF2 missed our pass mark (0.2 eV and 25%, with differences under 50% off and 85% right in sign). RPBE met it. Trends between faces are barely tested. No measured case had a halogen, a precursor or a large ligand, or was on Mo or a silicide. In all 26 whole reactions that were checked against tabulated enthalpies (of metal halides, carbonyls and RuO₄), all four methods put the way from the gaseous precursor to the film too far uphill, by a mean 1.6 to 1.9 eV a molecule (47% to 57% of the mean size). Their spread doesn't show this error, and how it's shared among the steps is unknown."], "members": [{"member": "Al₃Sc(111)", "note": "On the lowest proposed path DFT found no saddle, and its start relaxed straight to the products. ", "rev-vdW-DF2": 0.47, "r²SCAN+rVV10": 0.43, "optB88-vdW": 0.55, "RPBE": 0.65}, {"member": "Al₃Ta(110)", "note": "The saddle's mode hardly changes the reacting Al–C distance, so it's mainly another motion, such as a turn, a slide or an approach to the slab.", "rev-vdW-DF2": 0.4, "r²SCAN+rVV10": 0.46, "optB88-vdW": 0.37, "RPBE": 0.48}, {"member": "Al₃Ti(110)", "note": "The saddle's mode hardly changes the reacting Al–C distance, so it's mainly another motion, such as a turn, a slide or an approach to the slab.", "rev-vdW-DF2": 0.35, "r²SCAN+rVV10": 0.46, "optB88-vdW": 0.33, "RPBE": 0.37}, {"member": "D0₂₃-ZrAl₃(110)", "rev-vdW-DF2": 0.42, "r²SCAN+rVV10": 0.44, "optB88-vdW": 0.41, "RPBE": 0.42}, {"member": "γ-TiAl(110)", "r²SCAN+rVV10": 0.59, "optB88-vdW": 0.49, "RPBE": 0.48}, {"member": "η₂-CuAl(001)", "rev-vdW-DF2": 0.38, "r²SCAN+rVV10": 0.51, "optB88-vdW": 0.37, "RPBE": 0.3}, {"member": "θ-CuAl₂(001)", "note": "The saddle's mode hardly changes the reacting Al–C distance, so it's mainly another motion, such as a turn, a slide or an approach to the slab.", "rev-vdW-DF2": 0.38, "r²SCAN+rVV10": 0.47, "optB88-vdW": 0.39, "RPBE": 0.4}, {"member": "θ-CuAl₂(101)", "note": "Al(C2H5)2I* is 0.25 eV higher in rev-vdW-DF2 in the lowest pose found with no bond past the usual limit. The top moves an atom of the slab by 0.78 Å, so it doesn't simply lie on the face as that was cut. ", "r²SCAN+rVV10": 0.57, "optB88-vdW": 0.54, "RPBE": 0.58}]}]}